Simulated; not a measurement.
{"formula": "Li3Ca2NpS6", "space_group": "C2/m", "property": "effective masses", "method": {"name": "r²SCAN without spin–orbit coupling or phonons, as the bare bands' conductivity masses, averaged over each edge's carriers at 300 K", "program": "The DFT code and BoltzTraP2 26.3.1"}, "notes": ["A carrier's mass is the harmonic mean over directions.", "The distance to the next band is the least at one k-point, among the states within 0.1 eV of the edge.", "The masses are averaged over magnetic domains.", "The moments are held in their order, which a real crystal may have lost at 300 K. Another order, even of nearly the same energy, can halve or double a heavy mass.", "Values are capped at 50 mₑ. A heavier mass is only rough, and the interpolation's noise can make it far too light.", "In reality an actinide's 5f bands are much changed by spin–orbit coupling and by correlation, which are left out, so the figures for any edge that is made of them are only a rough guide.", "The remaining notes are on the crystal's structure and ground state.", "A partly filled 5f shell has several states in r²SCAN, and a calculation can end in one that is up to 0.1 eV per atom above the lowest, with another gap and another ranking of the magnetic orders.", "The ground state's moments on neptunium are the spins alone, without the orbital moments that spin–orbit coupling brings. The real moments on neptunium, and their order, may be quite different, or they may vanish.", "r²SCAN puts the filled 5f levels of neptunium too high and the empty ones too low, so the real gap may be much wider than r²SCAN's.", "r²SCAN can choose the wrong magnetic order, or give one to a crystal that really has none."], "caution": "Some of these results are doubtful; see the notes after them.", "structure": {"cell": {"a": 6.831, "b": 11.88, "c": 6.511, "beta": 109.63}, "sites": [["Li", "2a", 0, 0, 0], ["Li", "4g", 0, 0.354, 0], ["Ca", "4h", 0, 0.1687, 0.5], ["Np", "2d", 0, 0.5, 0.5], ["S", "4i", 0.262, 0, 0.7436], ["S", "8j", 0.2368, 0.3453, 0.7516]], "relaxed_in": "r²SCAN", "starting_structure": "a calculated one from the Alexandria database"}, "values": {"electron_mass_mₑ": 4.3, "electron_masses_by_direction_mₑ": {"at 8° from the normal to the ab plane": 3.1, "along b": 3.3, "at 8° from a": 14}, "electron_density_of_states_mass_mₑ": 8.4, "effective_density_of_conduction_states_at_300_K_per_cm3": 6.1e+20, "distance_to_the_next_conduction_band_of_its_spin_eV": 0.0, "hole_mass_mₑ": 6.0, "hole_masses_by_direction_mₑ": {"at 2° from c": 2.2, "along b": 26, "at 2° from the normal to the bc plane": "over 50"}, "hole_density_of_states_mass_mₑ": 7.3, "effective_density_of_valence_states_at_300_K_per_cm3": 5e+20, "distance_to_the_next_valence_band_of_its_spin_eV": 0.16}, "ground_state": {"method": "r²SCAN", "program": "dft", "energy_above_hull_meV_per_atom": 40, "magnetic_order": "antiferromagnetic", "kind_of_order_is_decided_in_this_method": false}, "notes_on_the_results": {"notes": ["Holes: 2.21 mₑ at 2° from c, 25.6 along b and 80 at 2° from the normal to the bc plane, with a harmonic mean of 5.95. Their density-of-states mass, with all bands and valleys, is 7.34 mₑ. At the edge's own wavevector, the next band of its spin lies 0.34 eV lower. Among the states within 0.1 eV of the edge, that vertical distance falls to about 0.16 eV.", "The gap of these bands, 0.87 eV, is well under HSE06's, 2.06, so their edges may be other states than the real ones, or have other shapes.", "The magnetic cell is twice as large as the crystal's primitive cell. That folds the bands, so the next band can be the same one, brought from another wavevector.", "The remaining notes are on the crystal's structure and ground state.", "The magnetic order is undecided, since the lowest states are too close to rank with confidence.", "The gap depends on the order: in r²SCAN and on the same k-points, another state, with a net moment of 2.0 μB per formula unit, has a gap that is 0.09 eV narrower."], "on_the_method": {"known_error": "We have no test on magnets or on bands as narrow as its electrons' and holes', whose masses depend strongly on the functional, and whose real carriers often hop as small polarons."}}, "run_times": {"this_property": ["r²SCAN single point with band energies, 6 runs (24 atoms, 96 k-points, spin-polarised): from 88 s (bands at 320 k-points) to 5.3 min (bands at 286 k-points) on 16 vCPUs, summing to 19 min.", "BoltzTraP2, band interpolation and Boltzmann transport (24 atoms, 12 bands, 571 irreducible k-points): 7 s on 4 vCPUs (AMD EPYC).", "Together these used 5.1 vCPU-hours."]}}